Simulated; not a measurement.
{"formula": "Ca2Rh4AlSi3", "space_group": "P-4m2", "property": "Bader charges", "method": {"name": "r²SCAN, with Bader's analysis of the density", "program": "our DFT code", "known_error": "In our tests on over 100 crystals, our DFT code's and VASP's mean charges of an element differed by 0.01 e in the median, and by about 0.3 e at most, in perchlorates, where our DFT code's match a calculation with all the electrons."}, "notes": ["Sites are numbered by element in the order of the structure's list, and are given only where an element's atoms differ by 0.05 e or more.", "A Bader charge is not an oxidation state: in a salt it's usually smaller, and in an alloy it also counts how the atoms share the space.", "Our own script averages the atoms' charges, and gives any maximum of the density on a bond between two like atoms of a non-metal or metalloid to those atoms.", "Electrons between the atoms, as in an electride, count as an atom's unless the density has a maximum there."], "structure": {"cell": {"a": 4.099, "c": 10.008}, "sites": [["Ca", "2g", 0, 0.5, 0.2473], ["Rh", "1a", 0, 0, 0], ["Rh", "1b", 0.5, 0.5, 0], ["Rh", "2g", 0, 0.5, 0.6355], ["Al", "1c", 0.5, 0.5, 0.5], ["Si", "1d", 0, 0, 0.5], ["Si", "2g", 0, 0.5, 0.8773]], "relaxed_in": "r²SCAN", "starting_structure": "a calculated one from the Alexandria database"}, "values": {"mean_charges_e": {"Ca": 1.42, "Rh": -1.5, "Al": 1.83, "Si": 0.45}, "charges_of_unlike_sites_e": {"Rh1": -1.04, "Rh2": -1.05, "Rh3": -1.96, "Si1": 0.28, "Si2": 0.53}, "mean_basin_volumes_Å3": {"Ca": 12.7, "Rh": 23.0, "Al": 7.2, "Si": 14.5}}, "ground_state": {"method": "r²SCAN", "program": "our DFT code", "energy_above_hull_meV_per_atom": 53, "magnetic_order": "none"}, "run_times": {"this_property": ["Our DFT code, r²SCAN single point with Bader charges (10 atoms, 576 k-points): 45 s on 4 vCPUs (AMD EPYC)."]}}